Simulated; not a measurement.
{"formula": "Ba3GeO5", "space_group": "I4/mcm", "property": "Seebeck coefficient against doping and temperature", "of": {"carriers": "electrons"}, "method": {"name": "Boltzmann equation at a constant relaxation time, on r²SCAN's bands with spin–orbit coupling", "program": "The DFT code and BoltzTraP2 26.3.1"}, "notes": ["BoltzTraP2 interpolated the bands from 326 k-points that symmetry leaves distinct, and misses further points near the edges by about 1 meV.", "Each mass is that of one parabolic band with as many electrons and the same conductivity or Seebeck coefficient.", "The values without an axis are for grains of all orientations side by side.", "While one sign of carrier conducts, the coefficient depends on how the relaxation time changes with energy, and not on its length. The second set of values has scattering in proportion to the density of states, which in doped crystals missed measurements by more, nearly always falling short, and sometimes had the wrong sign.", "Doping only moves the Fermi level in the static crystal's bands, which is crude at 10²¹ per cm³. Phonon drag and polarons are left out, and whether the crystal can be so doped or so heated isn't calculated.", "The remaining notes are on the crystal's structure and ground state.", "The gap in r²SCAN is typically 20 to 30% too narrow, by our tests."], "caution": "Some of these results are doubtful; see the notes after them.", "values": {"net_doping_per_cm3": [1e+18, 1e+19, 1e+20, 1e+21], "seebeck_coefficient_microvolt_per_K": {"300 K": [-393, -205, -89, -85], "600 K": [-550, -358, -208, -119], "900 K": [-666, -469, -288, -140]}, "seebeck_coefficient_with_scattering_by_density_of_states_microvolt_per_K": {"300 K": [-339, -156, -20, 45], "600 K": [-447, -253, -82, 27], "900 K": [-533, -336, -149, -7]}, "seebeck_coefficient_by_axis_microvolt_per_K": {"a": {"300 K": [-392, -204, -77, -68], "600 K": [-530, -337, -182, -103], "900 K": [-640, -444, -263, -128]}, "c": {"300 K": [-394, -207, -107, -98], "600 K": [-578, -387, -241, -131], "900 K": [-694, -497, -313, -150]}}, "conductivity_over_relaxation_time_1e18_per_ohm_m_s": {"300 K": [0.06, 0.59, 4.8, 22], "600 K": [0.043, 0.42, 3.4, 21], "900 K": [0.028, 0.28, 2.5, 18]}, "conductivity_over_relaxation_time_by_axis_1e18_per_ohm_m_s": {"a": {"300 K": [0.056, 0.56, 4.4, 14], "600 K": [0.038, 0.37, 2.9, 14], "900 K": [0.022, 0.22, 1.9, 12]}, "c": {"300 K": [0.066, 0.65, 5.6, 38], "600 K": [0.052, 0.51, 4.6, 35], "900 K": [0.04, 0.39, 3.8, 31]}}, "fermi_level_above_the_conduction_band_bottom_eV": {"300 K": [-0.05, 0.02, 0.14, 0.27], "600 K": [-0.18, -0.06, 0.08, 0.25], "900 K": [-0.37, -0.19, 0.0, 0.22]}, "conductivity_mass_in_electron_masses": {"300 K": [0.47, 0.48, 0.59, 1.3], "600 K": [0.66, 0.68, 0.82, 1.4], "900 K": [1.0, 1.0, 1.1, 1.5]}, "seebeck_mass_in_electron_masses": {"300 K": [0.46, 0.46, 0.67, 3.0], "600 K": [0.77, 0.8, 1.1, 2.2], "900 K": [1.3, 1.3, 1.4, 1.8]}, "highest_power_factor_over_relaxation_time_1e10_W_per_m_K2_s": {"300 K": 16, "600 K": 30, "900 K": 37}, "doping_at_that_power_factor_per_cm3": {"300 K": 9e+20, "600 K": 8e+20, "900 K": 8e+20}, "seebeck_coefficient_at_that_power_factor_microvolt_per_K": {"300 K": -89, "600 K": -129, "900 K": -158}, "with_a_coefficient_of_at_least_100_microvolt_per_K": {"highest_power_factor_over_relaxation_time_1e10_W_per_m_K2_s": {"300 K": 14}, "doping_at_that_power_factor_per_cm3": {"300 K": 5e+20}, "seebeck_coefficient_at_that_power_factor_microvolt_per_K": {"300 K": -100}}, "gap_of_these_bands_eV": 3.62}, "structure": {"cell": {"a": 7.319, "c": 11.636}, "sites": [["Ba", "4a", 0, 0, 0.25], ["Ba", "8h", 0.1818, 0.6818, 0], ["Ge", "4b", 0, 0.5, 0.25], ["O", "4c", 0, 0, 0], ["O", "16l", 0.1348, 0.6348, 0.3424]], "relaxed_in": "r²SCAN", "starting_structure": "a calculated one from the Materials Project"}, "ground_state": {"method": "r²SCAN", "program": "dft", "energy_above_hull_meV_per_atom": 0, "magnetic_order": "none"}, "notes_on_the_results": {"notes": ["The bands have a gap of 3.62 eV, against a gap of 3.64 eV without spin–orbit coupling.", "Within 0.3 eV of their bottom, the conduction bands have minima at Γ (one valley), at the zone-boundary point k = (0, 0, 1) (one valley, 0.22 eV higher) and at the zone-boundary point k = (0.5, 0.5, 0) (2 valleys, 0.23 eV higher). Here k is in the reciprocal axes of the conventional cell. Valleys with a barrier of under 15 meV between them count as one.", "The highest power factor is sought among the dopings of 10¹⁷ to 10²¹ per cm³ that give the coefficient the carriers' own sign, and leave the Fermi level within 0.5 eV of the gap. At 300 K its coefficient is under 100 μV/K in size, so the carriers' own conduction of heat would leave a poor thermoelectric."], "on_the_method": {"known_error": "In our only tests with gaps over 1 eV in r²SCAN, on three oxides and TiCoSb, whose gaps reach 2.2 eV, it fell short of all 14 measured coefficients, typically by a third."}}, "run_times": {"this_property": ["r²SCAN+SOC single point with band energies, 3 runs (18 atoms, 32 k-points): from 16 s (bands at 18 k-points) to 1.7 min (bands at 242 k-points) on 16 vCPUs (AMD EPYC), summing to 2.9 min.", "BoltzTraP2, band interpolation and Boltzmann transport (18 atoms, 12 bands, 326 irreducible k-points): 4 s on 4 vCPUs (AMD EPYC).", "BoltzTraP2, band interpolation and search for valleys (18 atoms, 12 bands, 326 irreducible k-points): 2 s on 4 vCPUs (AMD EPYC).", "Together these used 46 vCPU-minutes."]}}